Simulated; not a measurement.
{"formula": "BaGd2Si3O10", "space_group": "P2_1/m", "property": "magnetic ground state among collinear orders", "method": {"name": "r²SCAN", "program": "dft", "known_error": "On compounds whose moments are Gd's in our tests, it told rightly whether a magnet has a net moment or is an antiferromagnet in 74 of 88, and gave a net moment to 14 of the 68 antiferromagnets. Its competing phases and elements may have used one too. Put on one zero, their energies agreed within 0.13 meV per atom in nine of ten, but about one magnetic run in fifty ended in another state."}, "notes": ["The moments are spins alone, and a site's is that within a sphere whose radius is about 0.4 of its atom's shortest bond.", "The gap in r²SCAN is typically 20 to 30% too narrow, by our tests."], "caution": "Some of these results are doubtful; see the notes after them.", "structure": {"cell": {"a": 5.451, "b": 12.248, "c": 6.94, "beta": 106.4}, "sites": [["Ba", "2e", 0.2361, 0.25, 0.4841], ["Gd", "4f", 0.1612, 0.5976, 0.1872], ["Si", "2e", 0.4148, 0.25, 0.0113], ["Si", "4f", 0.3047, 0.5638, 0.7146], ["O", "2e", 0.1243, 0.25, 0.8662], ["O", "2e", 0.6207, 0.25, 0.8839], ["O", "4f", 0.1027, 0.5538, 0.8492], ["O", "4f", 0.1684, 0.626, 0.5073], ["O", "4f", 0.4253, 0.0531, 0.6878], ["O", "4f", 0.4505, 0.1428, 0.1593]], "relaxed_in": "r²SCAN", "starting_structure": "a measured one from the Crystallography Open Database"}, "values": {"magnetic_order": "antiferromagnetic", "kind_of_order_is_decided_in_this_method": true, "net_moment_μB_per_formula_unit": 0.0, "site_moments_μB": {"Gd": [6.84, -6.84]}, "list_of_orders": [{"order": "the ground state's order (spins opposed in all of the Gd–Gd pairs at 3.60 Å, all at 3.73 Å, all at 5.40 Å and none at 5.45 Å)", "energy_meV_per_magnetic_atom": -1.4}, {"order": "spins opposed in all of the Gd–Gd pairs at 3.60 Å, all at 3.73 Å, none at 5.40 Å and none at 5.45 Å", "energy_meV_per_magnetic_atom": -1.4}, {"order": "spins opposed in all of the Gd–Gd pairs at 3.60 Å, all at 3.73 Å, none at 5.40 Å and all at 5.45 Å", "energy_meV_per_magnetic_atom": -1.4}, {"order": "spins opposed in all of the Gd–Gd pairs at 3.60 Å, all at 3.73 Å, all at 5.40 Å and all at 5.45 Å", "energy_meV_per_magnetic_atom": -1.4}, {"order": "parallel spins", "energy_meV_per_magnetic_atom": 0}]}, "ground_state": {"method": "r²SCAN", "program": "dft", "energy_above_hull_meV_per_atom": 4}, "notes_on_the_results": {"notes": ["By their coarse meshes of k-points, the list's energies can be several meV off.", "Spins are opposed in all of the Gd–Gd pairs at 3.60 Å and in all at 3.73 Å. The spins form alternating (010) layers, 2.4 to 3.7 Å apart.", "This is the lowest state found from 17 collinear starts. The list's distances and energies, per Gd, are from rougher runs with fewer k-points, on the structure relaxed from parallel spins. With the full k-points, and relaxed only where that promised a gain, this state lies 1.4 meV per Gd below parallel spins. Relaxing this order promised next to no gain, so its structure is the one to which the parallel start relaxed. The list leaves out further states, from −1.1 up."]}}